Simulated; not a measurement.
{"formula": "Na5PuO4", "space_group": "C2/m", "property": "band gap", "method": {"name": "HSE06, without phonons or spin–orbit coupling", "program": "dft", "known_error": "We have no test on such magnets, and in our tests on four magnetic dioxides of actinides HSE06 missed the measured gap by 0.3 eV on average."}, "notes": ["Whether the gap is direct is judged in the zone of the magnetic cell, which is twice as large as the crystal's primitive cell and folds its bands.", "Spin–orbit coupling, which is left out, splits a partly filled f shell, and may change this gap markedly.", "The remaining notes are on the crystal's structure and ground state.", "A partly filled 5f shell has several states in r²SCAN, and a calculation can end in one that is up to 0.1 eV per atom above the lowest, with another gap and another ranking of the magnetic orders.", "r²SCAN puts the filled 5f levels of plutonium too high and the empty ones too low, so the real gap may be much wider than r²SCAN's, as it was by 1.5 to 2 eV in our tests of three dioxides.", "r²SCAN can choose the wrong magnetic order, or give one to a crystal that really has none."], "caution": "The crystal's structure or ground state is in some doubt; see the notes after the results.", "values": {"band_gap_eV": 0.32, "gap_type": "indirect", "least_direct_gap_eV": 0.69, "band_gap_with_spin_orbit_eV": null}, "structure": {"cell": {"a": 14.344, "b": 3.49, "c": 6.797, "beta": 99.65}, "sites": [["Na", "2a", 0, 0, 0], ["Na", "4i", 0.3226, 0, 0.6368], ["Na", "4i", 0.3404, 0, 0.2048], ["Pu", "2c", 0, 0, 0.5], ["O", "4i", 0.1523, 0, 0.572], ["O", "4i", 0.4942, 0, 0.7247]], "relaxed_in": "r²SCAN", "starting_structure": "a calculated one from the Alexandria database"}, "ground_state": {"method": "r²SCAN", "program": "dft", "energy_above_hull_meV_per_atom": 20, "band_gap_eV": 0.49, "band_gap_with_spin_orbit_eV": 0.47, "magnetic_order": "antiferromagnetic"}, "notes_on_the_results": {"notes": ["HSE06 with spin–orbit coupling isn't set up here for magnets. The change that the coupling makes in r²SCAN would leave a gap of 0.30 eV, but what it does to this partly filled shell there needn't hold in HSE06.", "The remaining notes are on the crystal's structure and ground state.", "The ground state's moments on plutonium are the spins alone, without the orbital moments that spin–orbit coupling brings. The real moments on plutonium, and their order, may be quite different, or they may vanish."]}, "run_times": {"this_property": ["HSE06 single point with band energies, 2 runs (20 atoms, 3×3×3 k-mesh, bands at 9 k-points, spin-polarised): 11 to 14 min each on 16 vCPUs (Intel Xeon).", "PBEsol+U single point, 2 runs (20 atoms, 8 k-points, spin-polarised): 16 to 17 s each on 4 vCPUs (Intel Xeon).", "PBEsol+U search for the lowest filling of the orbitals (20 atoms, 8 k-points, spin-polarised, light settings): 68 s on 4 vCPUs (Intel Xeon).", "Together these used 6.8 vCPU-hours."]}}